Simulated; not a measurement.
{"material": "amorphous Zr₅₄Y₃₂Hf₁₄ oxide", "family": "amorphous high-κ oxides", "design": {"base": "Zr", "second": "Hf", "second_percent": 14, "third": "Y", "third_percent": 32, "fourth": null, "fourth_percent": 0, "nitrogen": 0}, "nominal_atomic_percent": {"Hf": 4.93, "O": 64.79, "Y": 11.27, "Zr": 19.01}, "method": "One cell of this glass, which learned potentials quenched from the melt and DFT then relaxed. One cell's values scatter about the glass's. Springs kept the hot anions from pairing. So fast a quench leaves more disorder than a real glass has, and the composition may really crystallise or unmix. VASP then calculated the cells in r²SCAN+rVV10 at one k-point, without spin. A cell counts as relaxed if no force is over 0.15 eV/Å. A learned potential proposes how the ions follow a strain or a field, and directions in which it slides are pinned. That can leave one cell's modulus a fifth too high. The moduli are Voigt's averages, an upper bound. Neighbours are counted within 1.32 times the cation's usual distance to its three nearest anions, and their means are over the cations. The mean bond length averages each kind of bond's median. The formation energy is from the elements' crystals and molecules, whose runs had their own cutoff and k-meshes, with no correction. The electrons' responses are plain r²SCAN's. The spectrum is of independent electrons on a finer mesh, with the empty bands raised by HSE06's shift. Tauc's line is fitted where α is 30,000 to 200,000 per cm, and no gap is given where it ends well below the cells' lowest transitions. The index is at 633 nm, from ε∞ in a finite field, with that spectrum's dispersion.", "check_against_measurements": {"summary": "Against measurements on dense films and bulk glasses of oxides and oxynitrides, this method's mean error, and its root-mean-square error in a change, were: density 1% low and 5% (45 cases); Young's modulus 18% low and 21% (29 cases); index 1% high and 3% (34 cases); dielectric constant κ 3% low and 37% (76 cases); Tauc gap 13% low and 23% (31 cases, and 1 with no value). Over amorphous materials of all sorts, they were 1% high and 2% for 50 bond lengths, and 1% high and 13% for 53 coordination numbers. No formation energy or thermal conductivity was compared.", "properties": {"density": {"bar": "met", "least_change_taken_as_resolved": "12%"}, "Young's modulus": {"bar": "missed, with an error in a change of 21% (23% among films), against a bar of 11% and 64% for predicting no change", "least_change_taken_as_resolved": "26%"}, "refractive index": {"bar": "missed, with an error in a change of 4.1% among films, against a bar of 3.5% and 19% for predicting no change", "least_change_taken_as_resolved": "7%"}, "dielectric constant κ": {"bar": "missed, with an error in a change of 37% (45% among films), against a bar of 15% and 90% for predicting no change", "least_change_taken_as_resolved": "57%"}, "Tauc gap": {"bar": "missed, with an error in a change of 23%, against a bar of 9% and 39% for predicting no change", "least_change_taken_as_resolved": "26%"}, "mean bond length": {"bar": "missed, with an error in a change of 2.7% among films, against a bar of 2% and 22% for predicting no change", "least_change_taken_as_resolved": "4%"}, "mean coordination number": {"bar": "missed, with an error in a change of 13% (15% among films), against a bar of 10% and 69% for predicting no change", "least_change_taken_as_resolved": "17%"}}}, "known_limit": "In the comparison with measurements, five of nine films with much La or Zr had a calculated κ of 1.6 to 1.8 times the measured one, though two of LaLuO₃ had a third too little. So a rise in κ that comes from adding either may not be real.", "atoms_in_the_cell": {"Hf": 5, "O": 63, "Y": 10, "Zr": 19}, "density_g_per_cm3": 6.216, "youngs_modulus_gpa": 154.332, "mean_coordination": 6.706, "mean_bond_length_angstrom": 2.192, "formation_energy_ev_per_atom": -3.758, "static_dielectric_constant": 23.245, "refractive_index": 2.148, "tauc_gap_ev": 5.084, "bulk_modulus_gpa": 131.696, "shear_modulus_gpa": 59.145, "electronic_dielectric_constant": 4.464, "hse06_gap_between_levels_at_gamma_ev": 4.974, "failures": [], "structure_from_the_learned_potential": {"cubic_cell_side_angstrom": 10.657, "positions_angstrom": {"Hf": [[6.239, 9.317, 4.745], [2.938, 4.268, 8.68], [1.866, 1.447, 9.992], [4.281, 7.146, 7.583], [5.442, 6.194, 4.064]], "O": [[0.037, 7.37, 0.64], [6.606, 6.192, 2.308], [1.912, 0.269, 3.725], [4.835, 8.111, 3.9], [8.732, 1.061, 1.899], [7.496, 5.49, 7.328], [0.411, 2.457, 3.173], [5.556, 8.521, 6.565], [1.178, 5.054, 2.322], [10.111, 5.314, 8.164], [10.064, 1.134, 6.848], [6.018, 0.45, 8.202], [0.158, 1.954, 0.561], [3.467, 8.483, 9.451], [6.203, 2.67, 2.638], [7.618, 6.021, 10.568], [6.85, 3.319, 8.465], [10.551, 9.153, 2.677], [6.726, 0.899, 0.049], [4.58, 10.565, 4.868], [4.874, 5.842, 6.156], [4.022, 6.911, 0.986], [0.369, 9.293, 5.749], [3.84, 5.22, 3.448], [2.124, 5.337, 10.264], [5.433, 4.415, 0.439], [6.678, 4.599, 4.666], [7.187, 7.234, 4.949], [2.444, 0.036, 6.486], [6.683, 0.464, 3.731], [8.797, 4.091, 2.901], [8.535, 0.232, 8.936], [3.42, 0.613, 8.959], [2.038, 0.025, 0.844], [9.769, 0.368, 4.201], [1.387, 2.638, 5.891], [5.849, 8.776, 0.458], [1.557, 7.187, 4.495], [5.985, 7.672, 8.751], [9.326, 2.776, 8.777], [2.767, 8.133, 6.696], [3.207, 2.712, 2.452], [8.878, 3.29, 5.893], [3.915, 2.579, 4.984], [0.795, 10.647, 8.988], [0.694, 7.986, 8.32], [2.498, 8.473, 2.376], [8.264, 9.52, 0.439], [7.663, 8.942, 3.071], [8.117, 3.296, 0.35], [10.053, 4.894, 0.02], [4.379, 3.191, 7.708], [9.478, 7.317, 6.114], [9.631, 6.926, 3.334], [2.188, 5.752, 7.564], [4.538, 5.639, 8.958], [0.327, 5.015, 5.603], [4.731, 10.593, 1.915], [8.324, 8.384, 8.548], [3.298, 2.939, 10.332], [1.39, 2.958, 8.564], [8.016, 9.604, 5.951], [6.389, 2.183, 5.919]], "Y": [[5.304, 2.22, 9.68], [2.198, 3.794, 4.212], [4.346, 1.172, 6.681], [8.801, 5.428, 4.877], [8.513, 7.575, 1.417], [8.167, 2.069, 4.002], [9.874, 9.616, 7.72], [7.919, 1.595, 7.331], [2.895, 9.073, 4.583], [3.373, 4.638, 1.338]], "Zr": [[0.78, 0.77, 5.43], [9.393, 8.862, 4.445], [7.385, 7.505, 7.001], [3.689, 9.066, 0.91], [6.962, 4.265, 1.755], [6.03, 4.089, 6.594], [6.894, 10.429, 1.797], [0.873, 6.886, 6.375], [0.55, 6.31, 9.665], [8.836, 1.434, 10.525], [0.49, 0.463, 2.318], [10.393, 3.749, 1.703], [8.434, 4.586, 9.223], [5.58, 6.559, 10.494], [10.608, 3.424, 7.066], [6.89, 9.621, 9.417], [0.922, 7.221, 2.54], [2.313, 9.577, 8.226], [4.571, 1.588, 3.385]]}}, "structure_relaxed_by_dft": {"cubic_cell_side_angstrom": 10.65, "positions_angstrom": {"Hf": [[6.239, 9.319, 4.743], [2.939, 4.27, 8.677], [1.876, 1.447, 9.982], [4.281, 7.136, 7.583], [5.442, 6.203, 4.053]], "O": [[0.02, 7.349, 0.656], [6.577, 6.204, 2.276], [1.934, 0.279, 3.724], [4.829, 8.117, 3.897], [8.71, 1.082, 1.896], [7.511, 5.478, 7.283], [0.398, 2.443, 3.185], [5.547, 8.511, 6.556], [1.187, 5.049, 2.331], [10.115, 5.31, 8.163], [10.064, 1.139, 6.85], [6.01, 0.451, 8.183], [0.169, 1.946, 0.561], [3.478, 8.477, 9.445], [6.176, 2.655, 2.617], [7.623, 6.032, 10.537], [6.847, 3.316, 8.429], [10.55, 9.143, 2.681], [6.717, 0.885, 0.025], [4.577, 10.566, 4.876], [4.89, 5.842, 6.145], [4.005, 6.908, 0.996], [0.378, 9.285, 5.746], [3.846, 5.221, 3.448], [2.106, 5.335, 10.255], [5.432, 4.423, 0.442], [6.68, 4.597, 4.616], [7.183, 7.239, 4.937], [2.438, 0.042, 6.486], [6.672, 0.471, 3.729], [8.796, 4.096, 2.889], [8.527, 0.224, 8.929], [3.427, 0.608, 8.957], [2.042, 0.02, 0.845], [9.763, 0.358, 4.198], [1.395, 2.631, 5.891], [5.853, 8.758, 0.459], [1.553, 7.167, 4.501], [5.988, 7.651, 8.74], [9.322, 2.767, 8.78], [2.771, 8.127, 6.693], [3.182, 2.711, 2.46], [8.862, 3.277, 5.889], [3.934, 2.612, 4.992], [0.796, 10.643, 8.988], [0.704, 7.975, 8.319], [2.484, 8.477, 2.391], [8.263, 9.526, 0.443], [7.657, 8.947, 3.072], [8.054, 3.286, 0.323], [10.025, 4.876, 0.035], [4.381, 3.197, 7.702], [9.468, 7.323, 6.123], [9.614, 6.925, 3.336], [2.219, 5.735, 7.529], [4.527, 5.634, 8.966], [0.319, 5.003, 5.606], [4.729, 10.582, 1.917], [8.326, 8.374, 8.542], [3.299, 2.948, 10.327], [1.391, 2.947, 8.564], [8.004, 9.61, 5.953], [6.387, 2.168, 5.89]], "Y": [[5.314, 2.24, 9.678], [2.199, 3.815, 4.226], [4.34, 1.174, 6.689], [8.798, 5.424, 4.897], [8.498, 7.573, 1.423], [8.166, 2.062, 3.997], [9.874, 9.608, 7.719], [7.906, 1.578, 7.315], [2.895, 9.068, 4.591], [3.371, 4.637, 1.341]], "Zr": [[0.784, 0.769, 5.423], [9.385, 8.854, 4.441], [7.377, 7.497, 7.0], [3.692, 9.055, 0.925], [6.955, 4.257, 1.774], [6.027, 4.075, 6.557], [6.888, 10.44, 1.791], [0.872, 6.875, 6.382], [0.529, 6.311, 9.671], [8.833, 1.44, 10.511], [0.506, 0.461, 2.315], [10.404, 3.746, 1.71], [8.415, 4.583, 9.207], [5.582, 6.558, 10.503], [10.6, 3.396, 7.069], [6.877, 9.616, 9.407], [0.922, 7.214, 2.551], [2.315, 9.565, 8.223], [4.554, 1.581, 3.392]]}}, "run_times": ["melt and quench on the learned potential PET-MAD-S 1.6 (with VASP's single points, to correct its pressure), 6 runs (97 to 102 atoms): 4,408 to 6,354 s each on 4 vCPUs (Intel Xeon).", "r²SCAN+rVV10 relaxation in VASP, 6 runs (97 to 102 atoms): 317 to 884 s each on 16 vCPUs (AMD EPYC, Intel Xeon).", "r²SCAN response to a field in VASP, 4 runs (97 to 102 atoms): 1,753 to 2,765 s each on 16 vCPUs (AMD EPYC).", "r²SCAN+rVV10 force constants in VASP, 4 runs (97 to 102 atoms): 648 to 964 s each on 16 vCPUs (AMD EPYC).", "r²SCAN+rVV10 elastic constants in VASP, 6 runs (97 to 102 atoms): 787 to 1,840 s each on 16 vCPUs (AMD EPYC).", "HSE06 levels in VASP, 4 runs (97 to 102 atoms): 309 to 477 s each on 16 vCPUs (AMD EPYC).", "r²SCAN optical spectrum in VASP, 4 runs (97 to 102 atoms): 639 to 1,169 s each on 16 vCPUs (AMD EPYC, Intel Xeon)."]}